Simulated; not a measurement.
{"material": "ZrOs on 3C-SiC(110)", "family": "contacts to silicon carbide", "design": {"semiconductor": "3C-SiC", "face": "(110)", "contact": "ZrOs"}, "name": "ZrOs on 3C-SiC(110)", "semiconductor": "3C-SiC", "semiconductor_face": "(110)", "contact": "ZrOs", "contact_structure": "relaxed from COD 1523503", "contact_space_group": "Pm-3m", "spin": "none, so any magnetic order is left out", "terminating_element": null, "segregated_element": null, "method": "Periodic cells of alternating semiconductor and contact, each with two interfaces and its own orientation of the contact, which takes the strain. The learned potential PET-MAD chose each cell's endings and arrangement. Our DFT code then relaxed all but the semiconductor's middle in r²SCAN (PAW, 480 eV). A barrier joins r²SCAN's Fermi level to the bulk's HSE06 band edges through the electrostatic potential in that middle, with spin–orbit coupling in the valence edge. It and the interface energy are means of the cell's two interfaces. The interface energy is against the bulk semiconductor and the strained contact, whose strain energy is the learned potential's, at the chemical potentials given, which are in the middle of any range that is left free, and against the pure element for any added atoms. That with no reservoir has each cell at the potentials that favour it least, of those that the two crystals allow. A relaxation has settled once its forces are under 0.12 eV/Å and the next step promises under 0.03 eV, or once they are under 0.35 eV/Å and two steps have gained under 0.03 eV.", "check_against_measurements": {"summary": "This method failed its comparison with measurements on such contacts. Against 8 published barriers of cleanly laid or reacted contacts on bare 6H-SiC, it was 0.39 eV off (root mean square), and 0.18 eV too high on average. Seven more, on oxygen-covered 3C-SiC, were 0.71 eV too low. Over all 15, the difference between two contacts was 0.51 eV off, which is worse than the 0.41 eV of predicting none, and had the right sign in only 12 of 23 pairs that differ by 0.2 eV or more. Most compounds, and interface energies, are unchecked. The calculated gaps are 0.11 to 0.14 eV under the measured ones in Hara's thesis (Kyoto University). So these values are this method's, and aren't known to be a real contact's.", "properties": {}}, "notes": ["with one cell, the barrier is that of the arrangement found, and another search could give a different one", "every interface is clean and at 0 K; the search lets the outer 3 to 4 Å of each crystal mix, which for a reactive metal can take up most or all of the contact, as that may be only 11 Å thick", "the search is short and can miss the lowest arrangement, and the barriers have no image lowering or band bending", "the k-mesh is shifted to leave out the zone's centre, so states at a band's very edge aren't sampled; a negative barrier means that the Fermi level lies in the band, and its size is rough", "VASP supplied the band edges' small steps from the k-mesh to the true extrema, and the spin–orbit shift"], "electron_barrier_eV": 0.63, "hole_barrier_eV": 1.6, "hse06_band_gap_eV": 2.22, "interface_energy_J_per_m2": 2.18, "interface_energy_with_no_reservoir_J_per_m2": 2.67, "values_are": "means over the cells", "cells_without_a_result": 0, "barrier_standard_error_eV": 0.27, "barrier_standard_error_is": "from the 0.27 eV by which such a contact's cells usually scatter", "chemical_potentials_against_the_elements_eV": {"Si": -0.36, "C": -0.36, "Zr": -0.63, "Os": -0.63}, "cells": [{"contact_face": "(100)", "contact_strains_percent": [5.2, -0.8], "area_angstrom2": 67.0, "formula": "C65Os24Si66Zr30", "electron_barrier_eV": 0.63, "hole_barrier_eV": 1.6, "interface_energy_J_per_m2": 2.18, "rough_electron_barriers_at_the_semiconductors_upper_and_lower_faces_from_the_field_in_its_middle_eV": [0.83, 0.42], "k_mesh": [4, 4, 1], "largest_force_eV_per_angstrom": 0.088, "relaxation_settled": true, "thickest_mixed_layer_angstrom": 0.0, "contact_atoms": 54, "contact_atoms_over_3.6_angstrom_from_the_semiconductors": 41, "structure_from_the_learned_potential": {"lattice_angstrom": [[-6.157, 4.354, 0.0], [-3.079, -8.707, 0.0], [-1.827, 4.783, 35.943]], "species": ["Zr", "Zr", "Zr", "Zr", "Zr", "Zr", "Os", "Os", "Os", "Os", "Os", "Os", "Zr", "Zr", "Zr", "Zr", "Zr", "Zr", "Si", "C", "C", "C", "C", "Si", "C", "Si", "Si", "Si", "Si", "Si", "Si", "Si", "Si", "C", "C", "C", "Si", "C", "C", "C", "C", "C", "C", "C", "Si", "Si", "Si", "Si", "Si", "Si", "C", "Si", "C", "Si", "C", "Si", "C", "Si", "C", "Si", "C", "Si", "C", "Si", "C", "Si", "C", "Si", "C", "Si", "C", "Si", "C", "Si", "C", "Si", "C", "Si", "C", "Si", "C", "Si", "C", "Si", "C", "Si", "C", "Si", "C", "Si", "C", "Si", "C", "Si", "C", "Si", "C", "Si", "C", "Si", "C", "Si", "C", "Si", "C", "Si", "C", "Si", "C", "Si", "C", "Si", "C", "Si", "C", "Si", "C", "Si", "C", "Si", "C", "Si", "C", "Si", "C", "Si", "C", "Si", "C", "C", "C", "C", "Si", "Si", "C", "C", "Si", "Si", "Si", "Si", "Si", "Si", "Si", "C", "C", "C", "Si", "C", "C", "Zr", "Zr", "Zr", "Zr", "Zr", "Zr", "Os", "Os", "Os", "Os", "Os", "Os", "Zr", "Zr", "Zr", "Zr", "Zr", "Zr", "Os", "Os", "Os", "Os", "Os", "Os", "Zr", "Zr", "Zr", "Zr", "Zr", "Zr", "Os", "Os", "Os", "Os", "Os", "Os"], "cartesian_positions_angstrom": [[-5.01, 0.516, -15.541], [-1.955, -5.273, -15.526], [-6.599, -3.834, -15.498], [-5.009, -6.701, -15.483], [-3.509, -2.399, -15.494], [-0.437, -0.934, -15.485], [-1.197, -3.142, -13.949], [-2.678, -0.192, -13.932], [-5.804, -1.695, -13.928], [-4.261, -4.525, -13.88], [-2.752, -7.428, -13.848], [-4.293, 2.678, -13.771], [-4.853, 0.259, -12.343], [-6.734, -3.667, -12.258], [-7.904, -0.783, -12.189], [-0.832, -1.163, -12.198], [-4.784, -6.569, -12.154], [-3.599, -2.604, -12.034], [-4.466, 2.681, -11.3], [-1.652, -3.2, -10.112], [-1.499, 0.999, -10.095], [-4.596, 1.158, -10.051], [-4.669, -3.294, -10.046], [-3.07, -0.038, -10.048], [-7.613, -3.173, -10.01], [-6.246, 0.109, -10.017], [-9.088, -4.273, -9.936], [-3.145, -4.356, -9.932], [-6.173, -4.337, -9.792], [-1.564, -2.171, -8.532], [-4.648, -2.161, -8.532], [-4.597, -6.607, -8.515], [-7.664, -2.14, -8.496], [-6.154, -1.025, -8.491], [-3.106, -1.087, -8.488], [-6.141, 3.253, -8.457], [-4.62, 2.158, -8.434], [-3.089, -5.478, -8.444], [-6.138, -5.514, -8.393], [-1.548, -3.252, -6.959], [-4.627, -3.249, -6.954], [-7.683, -3.258, -6.943], [-1.536, 1.064, -6.941], [-4.618, 1.074, -6.92], [-3.081, -0.014, -6.93], [-3.09, -4.346, -6.928], [-6.166, 0.013, -6.926], [-9.224, -4.358, -6.92], [-6.147, -4.355, -6.893], [-4.622, -2.175, -5.395], [-6.153, -5.448, -5.376], [-4.616, 2.175, -5.381], [-6.161, -1.084, -5.393], [-1.54, -2.178, -5.397], [-3.082, -5.44, -5.393], [-4.615, -6.539, -5.396], [-3.08, -1.093, -5.391], [-7.697, -2.175, -5.392], [-6.153, 3.262, -5.386], [-3.079, 0.0, -3.848], [-4.618, -3.265, -3.848], [-6.157, -4.354, -3.848], [-4.618, 1.088, -3.848], [0.0, 0.0, -3.848], [-1.539, -3.265, -3.848], [-3.079, -4.354, -3.848], [-1.539, 1.088, -3.848], [-6.157, 0.0, -3.848], [-7.696, -3.265, -3.848], [-4.618, -6.531, -2.309], [-3.079, -1.088, -2.309], [-4.618, -2.177, -2.309], [-6.157, -5.442, -2.309], [-7.696, -2.177, -2.309], [-6.157, 3.265, -2.309], [-1.539, -2.177, -2.309], [-3.079, -5.442, -2.309], [-4.618, 2.177, -2.309], [-6.157, -1.088, -2.309], [-3.079, -4.354, -0.77], [-1.539, 1.088, -0.77], [-3.079, 0.0, -0.77], [-4.618, -3.265, -0.77], [-6.157, 0.0, -0.77], [-7.696, -3.265, -0.77], [0.0, 0.0, -0.77], [-1.539, -3.265, -0.77], [-6.157, -4.354, -0.77], [-4.618, 1.088, -0.77], [-1.539, -2.177, 0.77], [-3.079, -5.442, 0.77], [-4.618, -6.531, 0.77], [-3.079, -1.088, 0.77], [-4.618, 2.177, 0.77], [-6.157, -1.088, 0.77], [-7.696, -2.177, 0.77], [-6.157, 3.265, 0.77], [-4.618, -2.177, 0.77], [-6.157, -5.442, 0.77], [0.0, 0.0, 2.309], [-1.539, -3.265, 2.309], [-3.079, -4.354, 2.309], [-1.539, 1.088, 2.309], [-6.157, -4.354, 2.309], [-4.618, 1.088, 2.309], [-6.157, 0.0, 2.309], [-7.696, -3.265, 2.309], [-3.079, 0.0, 2.309], [-4.618, -3.265, 2.309], [-7.696, -2.177, 3.848], [-6.157, 3.265, 3.848], [-1.539, -2.177, 3.848], [-3.079, -5.442, 3.848], [-4.618, -2.177, 3.848], [-6.157, -5.442, 3.848], [-4.618, 2.177, 3.848], [-6.157, -1.088, 3.848], [-4.618, -6.531, 3.848], [-3.079, -1.088, 3.848], [-6.153, 0.002, 5.39], [-7.697, -3.258, 5.389], [0.005, -0.002, 5.379], [-1.536, -3.26, 5.394], [-3.076, -0.008, 5.391], [-4.623, -3.254, 5.408], [-6.163, -4.35, 5.382], [-4.615, 1.078, 5.404], [-3.082, -4.334, 5.372], [-1.537, 1.086, 5.39], [-6.179, -5.47, 6.898], [-3.082, -5.437, 6.893], [-6.144, 3.228, 6.907], [-7.697, -2.148, 6.93], [-4.612, -6.518, 6.935], [-6.155, -1.079, 6.932], [-3.072, -1.1, 6.941], [-1.538, -2.189, 6.963], [-4.615, 2.129, 6.985], [-4.63, -2.183, 7.002], [-9.177, -4.302, 8.348], [-3.112, -4.309, 8.369], [-6.262, -4.316, 8.378], [-2.991, 0.102, 8.395], [-4.55, -7.569, 8.437], [-7.715, -3.177, 8.454], [-1.548, -3.262, 8.482], [-6.163, 0.007, 8.488], [-4.669, -3.318, 8.506], [-4.614, 1.076, 8.581], [-5.029, 2.619, 10.468], [-7.055, -2.172, 10.489], [-4.09, -7.906, 10.655], [-4.224, -0.526, 10.678], [-2.085, -3.262, 10.689], [-4.979, -4.736, 10.691], [-3.057, 1.69, 12.279], [-2.976, -5.61, 12.306], [-7.6, -4.11, 12.305], [-6.138, 0.278, 12.329], [-1.498, -1.222, 12.374], [-4.561, -2.678, 12.382], [-5.294, 2.441, 13.89], [-6.904, -1.968, 13.904], [-3.815, -7.773, 13.93], [-3.821, -0.5, 13.948], [-2.202, -3.38, 13.956], [-5.298, -4.837, 13.955], [-3.019, 1.68, 15.554], [-1.475, -1.221, 15.586], [-6.095, 0.23, 15.568], [-4.555, -2.674, 15.593], [-3.011, -5.58, 15.574], [-7.631, -4.124, 15.571], [-3.788, -0.496, 17.181], [-2.238, -3.399, 17.198], [-6.862, -1.95, 17.187], [-5.322, -4.849, 17.198], [-3.782, -7.755, 17.179], [-5.318, 2.407, 17.178], [-3.008, 1.68, 18.788], [-1.473, -1.228, 18.805], [-6.098, 0.228, 18.805], [-4.56, -2.679, 18.824], [-3.014, -5.578, 18.842], [-7.625, -4.125, 18.804]]}, "structure_relaxed_in_r2scan": {"lattice_angstrom": [[-6.157, 4.354, 0.0], [-3.079, -8.707, 0.0], [-1.828, 4.781, 35.902]], "species": ["Zr", "Zr", "Zr", "Zr", "Zr", "Zr", "Os", "Os", "Os", "Os", "Os", "Os", "Zr", "Zr", "Zr", "Zr", "Zr", "Zr", "Si", "C", "C", "C", "C", "Si", "C", "Si", "Si", "Si", "Si", "Si", "Si", "Si", "Si", "C", "C", "C", "Si", "C", "C", "C", "C", "C", "C", "C", "Si", "Si", "Si", "Si", "Si", "Si", "C", "Si", "C", "Si", "C", "Si", "C", "Si", "C", "Si", "C", "Si", "C", "Si", "C", "Si", "C", "Si", "C", "Si", "C", "Si", "C", "Si", "C", "Si", "C", "Si", "C", "Si", "C", "Si", "C", "Si", "C", "Si", "C", "Si", "C", "Si", "C", "Si", "C", "Si", "C", "Si", "C", "Si", "C", "Si", "C", "Si", "C", "Si", "C", "Si", "C", "Si", "C", "Si", "C", "Si", "C", "Si", "C", "Si", "C", "Si", "C", "Si", "C", "Si", "C", "Si", "C", "Si", "C", "Si", "C", "C", "C", "C", "Si", "Si", "C", "C", "Si", "Si", "Si", "Si", "Si", "Si", "Si", "C", "C", "C", "Si", "C", "C", "Zr", "Zr", "Zr", "Zr", "Zr", "Zr", "Os", "Os", "Os", "Os", "Os", "Os", "Zr", "Zr", "Zr", "Zr", "Zr", "Zr", "Os", "Os", "Os", "Os", "Os", "Os", "Zr", "Zr", "Zr", "Zr", "Zr", "Zr", "Os", "Os", "Os", "Os", "Os", "Os"], "cartesian_positions_angstrom": [[-5.046, 0.51, -15.521], [-1.989, -5.276, -15.492], [-6.624, -3.842, -15.495], [-5.052, -6.693, -15.482], [-3.516, -2.396, -15.489], [-0.438, -0.932, -15.463], [-1.203, -3.136, -13.934], [-2.666, -0.183, -13.944], [-5.838, -1.709, -13.912], [-4.338, -4.519, -13.903], [-2.789, -7.419, -13.843], [-4.306, 2.66, -13.781], [-4.791, 0.225, -12.309], [-6.797, -3.657, -12.256], [-7.849, -0.715, -12.127], [-0.926, -1.165, -12.144], [-4.725, -6.548, -12.147], [-3.661, -2.636, -12.046], [-4.492, 2.69, -11.288], [-1.648, -3.222, -10.116], [-1.492, 0.995, -10.11], [-4.579, 1.181, -10.073], [-4.656, -3.31, -10.028], [-3.06, -0.081, -10.078], [-7.602, -3.157, -10.003], [-6.221, 0.114, -10.013], [-9.077, -4.249, -9.934], [-3.164, -4.414, -9.949], [-6.164, -4.326, -9.793], [-1.568, -2.18, -8.541], [-4.64, -2.165, -8.524], [-4.594, -6.611, -8.502], [-7.66, -2.129, -8.485], [-6.142, -1.021, -8.486], [-3.1, -1.092, -8.483], [-6.138, 3.251, -8.47], [-4.612, 2.16, -8.436], [-3.09, -5.486, -8.427], [-6.135, -5.511, -8.398], [-1.545, -3.256, -6.96], [-4.626, -3.251, -6.946], [-7.681, -3.262, -6.941], [-1.535, 1.058, -6.935], [-4.612, 1.078, -6.919], [-3.08, -0.018, -6.933], [-3.09, -4.349, -6.927], [-6.159, 0.016, -6.926], [-9.223, -4.362, -6.923], [-6.144, -4.357, -6.892], [-4.621, -2.174, -5.393], [-6.152, -5.449, -5.374], [-4.613, 2.175, -5.38], [-6.161, -1.083, -5.393], [-1.54, -2.179, -5.399], [-3.08, -5.44, -5.389], [-4.613, -6.538, -5.393], [-3.079, -1.092, -5.39], [-7.695, -2.176, -5.391], [-6.151, 3.261, -5.387], [-3.079, 0.0, -3.848], [-4.618, -3.265, -3.848], [-6.157, -4.354, -3.848], [-4.618, 1.088, -3.848], [0.0, 0.0, -3.848], [-1.539, -3.265, -3.848], [-3.079, -4.354, -3.848], [-1.539, 1.088, -3.848], [-6.157, 0.0, -3.848], [-7.696, -3.265, -3.848], [-4.618, -6.531, -2.309], [-3.079, -1.088, -2.309], [-4.618, -2.177, -2.309], [-6.157, -5.442, -2.309], [-7.696, -2.177, -2.309], [-6.157, 3.265, -2.309], [-1.539, -2.177, -2.309], [-3.079, -5.442, -2.309], [-4.618, 2.177, -2.309], [-6.157, -1.088, -2.309], [-3.079, -4.354, -0.77], [-1.539, 1.088, -0.77], [-3.079, 0.0, -0.77], [-4.618, -3.265, -0.77], [-6.157, 0.0, -0.77], [-7.696, -3.265, -0.77], [0.0, 0.0, -0.77], [-1.539, -3.265, -0.77], [-6.157, -4.354, -0.77], [-4.618, 1.088, -0.77], [-1.539, -2.177, 0.77], [-3.079, -5.442, 0.77], [-4.618, -6.531, 0.77], [-3.079, -1.088, 0.77], [-4.618, 2.177, 0.77], [-6.157, -1.088, 0.77], [-7.696, -2.177, 0.77], [-6.157, 3.265, 0.77], [-4.618, -2.177, 0.77], [-6.157, -5.442, 0.77], [0.0, 0.0, 2.309], [-1.539, -3.265, 2.309], [-3.079, -4.354, 2.309], [-1.539, 1.088, 2.309], [-6.157, -4.354, 2.309], [-4.618, 1.088, 2.309], [-6.157, 0.0, 2.309], [-7.696, -3.265, 2.309], [-3.079, 0.0, 2.309], [-4.618, -3.265, 2.309], [-7.696, -2.177, 3.848], [-6.157, 3.265, 3.848], [-1.539, -2.177, 3.848], [-3.079, -5.442, 3.848], [-4.618, -2.177, 3.848], [-6.157, -5.442, 3.848], [-4.618, 2.177, 3.848], [-6.157, -1.088, 3.848], [-4.618, -6.531, 3.848], [-3.079, -1.088, 3.848], [-6.15, 0.005, 5.387], [-7.698, -3.26, 5.384], [0.005, -0.005, 5.385], [-1.533, -3.254, 5.396], [-3.073, -0.006, 5.394], [-4.621, -3.255, 5.404], [-6.164, -4.352, 5.383], [-4.612, 1.08, 5.403], [-3.078, -4.328, 5.37], [-1.535, 1.088, 5.392], [-6.181, -5.477, 6.907], [-3.076, -5.427, 6.89], [-6.138, 3.239, 6.917], [-7.689, -2.132, 6.906], [-4.603, -6.513, 6.934], [-6.146, -1.078, 6.914], [-3.062, -1.092, 6.953], [-1.528, -2.181, 6.969], [-4.619, 2.121, 6.992], [-4.625, -2.175, 6.986], [-9.14, -4.309, 8.394], [-3.11, -4.279, 8.348], [-6.263, -4.282, 8.35], [-2.978, 0.119, 8.412], [-4.534, -7.537, 8.459], [-7.696, -3.146, 8.431], [-1.531, -3.268, 8.501], [-6.169, -0.037, 8.501], [-4.671, -3.318, 8.494], [-4.62, 1.064, 8.611], [-5.069, 2.567, 10.494], [-7.06, -2.273, 10.482], [-4.182, -7.968, 10.632], [-4.333, -0.527, 10.573], [-2.03, -3.278, 10.687], [-4.92, -4.802, 10.602], [-3.073, 1.684, 12.284], [-2.962, -5.622, 12.289], [-7.618, -4.134, 12.317], [-6.122, 0.309, 12.346], [-1.491, -1.25, 12.38], [-4.599, -2.707, 12.307], [-5.308, 2.426, 13.896], [-6.893, -1.966, 13.866], [-3.817, -7.774, 13.895], [-3.824, -0.511, 13.886], [-2.243, -3.397, 13.927], [-5.318, -4.854, 13.896], [-3.028, 1.672, 15.541], [-1.502, -1.226, 15.565], [-6.117, 0.219, 15.55], [-4.568, -2.684, 15.553], [-3.027, -5.587, 15.549], [-7.64, -4.125, 15.553], [-3.805, -0.502, 17.149], [-2.258, -3.405, 17.164], [-6.873, -1.957, 17.148], [-5.342, -4.858, 17.165], [-3.801, -7.762, 17.149], [-5.337, 2.403, 17.153], [-3.022, 1.677, 18.774], [-1.494, -1.231, 18.785], [-6.106, 0.229, 18.771], [-4.58, -2.681, 18.789], [-3.037, -5.584, 18.804], [-7.643, -4.128, 18.783]]}}], "notes_on_the_results": {"notes": ["the search could add or remove atoms at the chemical potentials given, as if from a reservoir, and the interface energy includes what that gained; had the two crystals been their only source, with pure elements left over, the same cells would give 2.67 J/m², or less if those elements reacted in turn"]}, "run_times": ["structure search with the learned potential PET-MAD, 3 runs (72 to 185 atoms): 408 to 973 s each on 16 vCPUs (AMD EPYC, Intel Xeon).", "r²SCAN relaxation in our DFT code (185 atoms): 150 s on 16 vCPUs (AMD EPYC).", "r²SCAN single point in our DFT code (185 atoms): 941 s on 16 vCPUs (AMD EPYC)."]}